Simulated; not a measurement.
{"formula": "Mg3Pd2PtGa3", "space_group": "P-62m", "property": "optical response and colour of a metal", "method": {"name": "r²SCAN", "program": "dft", "known_error": "In our tests on 21 metals, its reflectance near 633 nm missed the measured one by 4 percentage points in the median, but by 19 to 28 in copper, TiN and AuAl₂, and in an earlier test by 38 in VN."}, "notes": ["The spectrum is that of independent particles, without local fields or spin–orbit coupling. The free electrons' damping isn't calculated, but taken as 0.1 eV. The transitions between bands are smeared by 0.1 eV, and their lifetimes, which would smooth peaks and dips, are left out.", "A reflectance is a flat surface's at normal incidence, and the colour is that of its mirror reflection in daylight. They and ε are means over polarisations. The film is free-standing and has that mean ε, and the sunlight is AM1.5G. The sphere is far smaller than the wavelength, and a value for a range is a mean over photon energy.", "The lowest plasmon is taken as the first energy at which ε₁ rises through zero with an ε₂ under 2, or under 5 if that zero is sharp. The strongest peak of energy loss can lie far higher. Over 8 eV ε₁ often grazes zero, so the plasmon can be many eV wide, and another zero could have counted. Its energy hasn't been tested against measurement."], "structure": {"cell": {"a": 6.786, "c": 3.818}, "sites": [["Mg", "3f", 0.4076, 0, 0], ["Pd", "2d", "1/3", "2/3", 0.5], ["Pt", "1a", 0, 0, 0], ["Ga", "3g", 0.7432, 0, 0.5]], "relaxed_in": "r²SCAN", "starting_structure": "a calculated one from the Open Quantum Materials Database"}, "values": {"unscreened_plasma_energy_of_free_electrons_eV": 5.03, "least_unscreened_plasma_energy_over_polarisations_eV": 4.73, "polarisation_of_plasmon_and_onset": "along c", "lowest_plasmon_eV": 14.21, "interband_onset_eV": null, "reflectance_percent": {"450 nm": 71, "550 nm": 80, "633 nm": 80, "650 nm": 80}, "permittivity_at_633_nm": {"ε1": -24, "ε2": 18}, "interband_ε2": {"0.5 eV": 183, "0.75 eV": 85, "1 eV": 53, "1.25 eV": 44, "1.5 eV": 33, "2 eV": 17, "3 eV": 5.4, "5 eV": 5.0}, "plasmonic_quality_−ε1/ε2_at_633_nm": 1.3, "colour_CIELAB": {"L*": 91, "a*": -2, "b*": 5, "C*": 6}, "sunlight_absorbed_by_an_opaque_piece_percent": 23, "daylight_through_a_10_nm_film_percent": 25, "width_of_hyperbolic_range_eV": 0.0, "absorption_of_a_small_sphere_in_water_um2_per_um3": {"400 to 700 nm": 17, "700 to 1350 nm": 2.6}, "mean_interband_ε2_from_800_to_2500_nm": 71}, "ground_state": {"method": "r²SCAN", "program": "dft", "energy_above_hull_meV_per_atom": 37, "magnetic_order": "none"}, "notes_on_the_results": {"notes": ["The free electrons' plasma energy is 5.03 eV (4.7 across c and 5.6 along c). The plasmon is given for light polarised along c, where the crystal conducts best. That polarisation's ε₁ first rises through zero at 7.14 eV, but with an ε₂ of 2.2 that is too damped to count as a plasmon. With such a loss a zero counts only if its width is under a fifth of its energy, and this one's width is 1.46 eV. The lowest zero that is sharp, or has little loss, is the plasmon at 14.21 eV.", "Up to 8 eV, the mean ε₂ of the transitions between bands has local peaks of 183 at 0.5 eV, 6.3 at 3.8 eV and 3.3 at 7.4 eV. For light polarised along c, the ε₂ of the transitions between bands is already over 1 at 0.3 eV, the lowest energy that is looked at, so no onset is given. A clear window, in which it stays under 1 just above the plasmon, is looked for only where the plasmon lies under 5 eV.", "The absorption of a small sphere of it in water has no strong, clear peak between 0.5 and 5 eV, but rises to 105 μm² per μm³ by 5 eV. The sphere's plasmon needs ε₁ near −3.5 and a small ε₂.", "From 7.14 eV to 7.46 eV, ε₁ is negative for one polarisation and positive for another. But to count as hyperbolic it has to be larger in size than ε₂ in both, and no such range is 0.05 eV wide. Within that stretch it comes nearest at 7.33 eV, where ε is −0.47 + 3.4i across c and 0.41 + 2.9i along c."]}, "run_times": {"this_property": ["r²SCAN single point with independent-particle optics (9 atoms, 588 k-points, 125 bands, k·p interpolation between the k-points): 1.7 min on 4 vCPUs (AMD EPYC)."]}}